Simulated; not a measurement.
{"formula": "CaAgRuF6", "space_group": "P4_2nm", "property": "Bader charges", "method": {"name": "r²SCAN, with Bader's analysis of the density", "program": "our DFT code", "known_error": "In our tests on over 100 crystals, our DFT code's and VASP's mean charges of an element differed by 0.01 e in the median, and by about 0.3 e at most, in perchlorates, where our DFT code's match a calculation with all the electrons."}, "notes": ["A Bader charge is not an oxidation state: in a salt it's usually smaller, and in an alloy it also counts how the atoms share the space.", "Our own script averages the atoms' charges, and gives any maximum of the density on a bond between two like atoms of a non-metal or metalloid to those atoms.", "The remaining notes are on the crystal's structure and ground state.", "r²SCAN can choose the wrong magnetic order, or give one to a crystal that really has none."], "caution": "The crystal's structure or ground state is in some doubt; see the notes after the results.", "values": {"mean_charges_e": {"Ag": 0.81, "Ca": 1.71, "Ru": 1.82, "F": -0.72}, "mean_basin_volumes_Å3": {"Ag": 19.6, "Ca": 12.3, "Ru": 12.6, "F": 15.2}}, "structure": {"cell": {"a": 5.111, "c": 10.389}, "sites": [["Ag", "2a", 0, 0, 0], ["Ca", "2a", 0, 0, 0.3299], ["Ru", "2a", 0, 0, 0.6651], ["F", "4c", 0.1764, 0.1764, 0.5142], ["F", "4c", 0.1905, 0.1905, 0.8071], ["F", "4c", 0.2252, 0.2252, 0.1734]], "relaxed_in": "r²SCAN", "starting_structure": "a calculated one from the Alexandria database"}, "ground_state": {"method": "r²SCAN", "program": "our DFT code", "energy_above_hull_meV_per_atom": 70, "magnetic_order": "ferromagnetic", "kind_of_order_is_decided_in_this_method": false}, "notes_on_the_results": {"notes": ["The remaining notes are on the crystal's structure and ground state.", "The magnetic order is undecided, since the lowest states are too close to rank with confidence.", "Without a U, the gap in r²SCAN of a compound with moments on an open d shell can be several times too narrow.", "The ground state leaves out spin–orbit coupling, which is strong on Ru, and can change or remove the moments, and with them the order and any gap."]}, "run_times": {"this_property": ["Our DFT code, r²SCAN single point with Bader charges (18 atoms, 150 k-points, spin-polarised): 87 s on 4 vCPUs (AMD EPYC)."]}}